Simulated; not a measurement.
{"formula": "La2RhPtP2", "space_group": "P-6m2", "property": "optical response and colour of a metal", "method": {"name": "r²SCAN", "program": "dft", "known_error": "In our tests on 21 metals, its reflectance near 633 nm missed the measured one by 4 percentage points in the median, but by 19 to 28 in copper, TiN and AuAl₂, and in an earlier test by 38 in VN."}, "notes": ["The spectrum is that of independent particles, without local fields or spin–orbit coupling. The free electrons' damping isn't calculated, but taken as 0.1 eV. The transitions between bands are smeared by 0.1 eV, and their lifetimes, which would smooth peaks and dips, are left out.", "A reflectance is a flat surface's at normal incidence, and the colour is that of its mirror reflection in daylight. They and ε are means over polarisations. The film is free-standing and has that mean ε, and the sunlight is AM1.5G. The sphere is far smaller than the wavelength, and a value for a range is a mean over photon energy. The dip is the lowest clear local minimum from 390 to 750 nm, and its place is only rough.", "r²SCAN misplaces the f levels of La, so the transitions from or to them are unreliable.", "The lowest plasmon is taken as the first energy at which ε₁ rises through zero with an ε₂ under 2, or under 5 if that zero is sharp. The strongest peak of energy loss can lie far higher. Over 8 eV ε₁ often grazes zero, so the plasmon can be many eV wide, and another zero could have counted. Its energy hasn't been tested against measurement."], "values": {"unscreened_plasma_energy_of_free_electrons_eV": 3.41, "least_unscreened_plasma_energy_over_polarisations_eV": 0.79, "polarisation_of_plasmon_and_onset": "across c", "lowest_plasmon_eV": 14.58, "interband_onset_eV": null, "reflectance_percent": {"450 nm": 42, "550 nm": 33, "633 nm": 40, "650 nm": 42}, "permittivity_at_633_nm": {"ε1": 1.6, "ε2": 9.6}, "dip_in_reflectance": {"wavelength_nm": 530, "reflectance_percent": 30}, "interband_ε2": {"0.5 eV": 43, "0.75 eV": 34, "1 eV": 28, "1.25 eV": 22, "1.5 eV": 14, "2 eV": 9.1, "3 eV": 12, "5 eV": 7.9}, "colour_CIELAB": {"L*": 66, "a*": 10, "b*": -7, "C*": 12}, "sunlight_absorbed_by_an_opaque_piece_percent": 50, "daylight_through_a_10_nm_film_percent": 45, "width_of_hyperbolic_range_eV": 0.03, "absorption_of_a_small_sphere_in_water_um2_per_um3": {"400 to 700 nm": 17, "700 to 1350 nm": 7.5}, "mean_interband_ε2_from_800_to_2500_nm": 27}, "structure": {"cell": {"a": 4.172, "c": 8.328}, "sites": [["La", "2g", 0, 0, 0.2435], ["Rh", "1c", "1/3", "2/3", 0], ["Pt", "1f", "2/3", "1/3", 0.5], ["P", "1d", "1/3", "2/3", 0.5], ["P", "1e", "2/3", "1/3", 0]], "relaxed_in": "r²SCAN", "starting_structure": "a calculated one from the Open Quantum Materials Database"}, "ground_state": {"method": "r²SCAN", "program": "dft", "energy_above_hull_meV_per_atom": 2, "magnetic_order": "none"}, "notes_on_the_results": {"notes": ["The free electrons' plasma energy is 3.41 eV (4.1 across c and 0.8 along c). The plasmon is given for light polarised across c, where the crystal conducts best. That polarisation's ε₁ first rises through zero at 2.00 eV, but with an ε₂ of 8.1 that is too damped to count as a plasmon. The lowest zero that is sharp, or has little loss, is the plasmon at 14.58 eV.", "Up to 8 eV, the mean ε₂ of the transitions between bands has local peaks of 42 at 0.5 eV and 13 at 2.8 eV. For light polarised across c, the ε₂ of the transitions between bands is already over 1 at 0.3 eV, the lowest energy that is looked at, so no onset is given. A clear window, in which it stays under 1 just above the plasmon, is looked for only where the plasmon lies under 5 eV.", "At 633 nm, by axis, ε is −0.59 + 8.3i across c and 6.0 + 12i along c.", "Between 0.5 and 5 eV, a small sphere of it in water absorbs with its most prominent peak at 2.20 eV, where its cross-section for each volume is 19 μm² per μm³ and ε is 1.1 + 7.2i for the polarisation that absorbs most. By 5 eV that cross-section has risen further, to 49. The sphere's plasmon needs ε₁ near −3.5 and a small ε₂.", "From 0.3 eV, the lowest energy that is looked at, to 2.00 eV, ε₁ is negative for one polarisation and positive for another, and that is the widest of several such stretches. But to count as hyperbolic it has to be larger in size than ε₂ in both, and no such range is 0.05 eV wide. Within that stretch it comes nearest at 0.30 eV, where ε is −108 + 87i across c and 34 + 13i along c."]}, "run_times": {"this_property": ["r²SCAN single point with independent-particle optics (6 atoms, 726 k-points, 105 bands, k·p interpolation between the k-points): 73 s on 4 vCPUs (AMD EPYC)."]}}